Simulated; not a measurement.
{"formula": "BaCu2GaAl2", "space_group": "Cmcm", "property": "orbital make-up of the electronic states", "method": {"name": "r²SCAN, with Löwdin's projections of the states", "program": "our DFT code", "known_error": "In our tests on 61 crystals, our DFT code and VASP agreed within 0.05 eV on a centre and 1 point on a share nine times in ten, but another choice of orbitals often changes a share by 10 to 60% of itself, and typically moves a centre by 0.1 eV, or by 0.3 for an early metal's d and 0.7 for a metal's p."}, "notes": ["Our DFT code projects the states on free atoms' orbitals, made orthogonal by Löwdin's method, and our own script averages over energy, so counts and shares are approximate.", "A shell's centre is the mean energy of the middle 80% of its filled states, over all its element's atoms, and its marks are the means around their 10% and 90% points. Its count includes its share of the bonds, so a formally empty shell has one too.", "Energies are from the Fermi level, and states are counted down to −12 eV, or −17 for Ba 5p, Ga 4s, Ga 4p and Al 3p. A shell may have gaps between its marks, so its centre is a mean and needn't be a level. Weight in a distant band can pull a mark far out, and the centre too.", "Densities of states are of both spins, and are converged to about 5%, except beside narrow peaks and in dips. Those at the Fermi level are averaged over about 0.1 eV, so beside a steep edge they take in its tail.", "The rest of the states lies in shells that aren't named, such as most elements' outer s, or in no orbital, as between the atoms. Most metals' empty p shells aren't projected on, so their neighbours' counts and shares take in part of that weight.", "The empty d shell of Ba is projected on for the shares, and not for the counts.", "The d shell of Ba is wide enough to take in part of the neighbours' states, so its weight at the Fermi level can be too high.", "These states are calculated without spin–orbit coupling, which would split Ba 5p."], "values": {"filled_shells": {"Ba 5p": {"electrons_per_atom": 5.9, "centre_eV": -13.88, "lower_mark_eV": -14.4, "upper_mark_eV": -12.5}, "Cu 3d": {"electrons_per_atom": 9.7, "centre_eV": -3.66, "lower_mark_eV": -4.6, "upper_mark_eV": -2.7}, "Ga 4s": {"electrons_per_atom": 1.2, "centre_eV": -6.89, "lower_mark_eV": -9.4, "upper_mark_eV": -2.6}, "Ga 4p": {"electrons_per_atom": 2.6, "centre_eV": -3.27, "lower_mark_eV": -7.9, "upper_mark_eV": -0.8}, "Al 3p": {"electrons_per_atom": 2.7, "centre_eV": -3.03, "lower_mark_eV": -7.6, "upper_mark_eV": -0.6}}, "states_at_the_fermi_level_per_eV_per_atom": 0.21, "mean_states_per_eV_per_atom_in_ranges_from_the_fermi_level": {"−1.5 to 0 eV": 0.38, "−0.3 to 0 eV": 0.2, "0 to 0.3 eV": 0.25, "0 to 1.5 eV": 0.33}, "shares_at_the_fermi_level_percent": {"Al 3p": 42, "Ba 5d": 28, "Cu 3d": 10, "Ga 4p": 8, "Ga 4s": 1, "the rest": 10}, "states_at_the_fermi_level_per_eV_per_atom_of_its_element": {"Ba 5d": 0.36, "Cu 3d": 0.061, "Ga 4s": 0.014, "Ga 4p": 0.1, "Al 3p": 0.27}}, "structure": {"cell": {"a": 10.864, "b": 8.089, "c": 5.175}, "sites": [["Ba", "4c", 0, 0.1529, 0.25], ["Cu", "8e", 0.3004, 0, 0], ["Ga", "4c", 0, 0.5799, 0.25], ["Al", "8g", 0.2018, 0.7701, 0.25]], "relaxed_in": "r²SCAN", "starting_structure": "a calculated one from the Open Quantum Materials Database"}, "ground_state": {"method": "r²SCAN", "program": "our DFT code", "energy_above_hull_meV_per_atom": 33, "magnetic_order": "none"}, "notes_on_the_results": {"notes": ["Within 1.5 eV of the Fermi level the density of states, per eV and atom and averaged over about 0.1 eV, is highest (0.56) at the lower end of that range. Within 1.5 eV of the Fermi level it is lowest (0.16) at +0.65 eV."]}, "run_times": {"this_property": ["Our DFT code, r²SCAN single point with density of states, 2 runs (12 atoms, 252 k-points, 1,300-point k-mesh for the density of states): 24 to 25 s each on 16 vCPUs (AMD EPYC).", "Of these, the runs added for the analysis of the shells (methods run: r²SCAN) used 6.7 vCPU-minutes.", "Of these, the runs added for the analysis of the Fermi level (methods run: r²SCAN) used 6.4 vCPU-minutes.", "A calculation may also rest on runs that weren't added for it."]}}